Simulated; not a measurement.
{"formula": "ZnCoFe4O8", "space_group": "F-43m", "property": "band gap", "method": {"name": "HSE06, without phonons or spin–orbit coupling", "program": "dft", "known_error": "In our tests on 44 magnetic insulators of 3d metals, HSE06 missed the measured gap, mostly an edge of absorption, by 0.7 eV on average, and was usually too wide."}, "notes": ["The least direct gap is taken within one spin.", "The remaining notes are on the crystal's structure and ground state.", "r²SCAN+U can choose the wrong magnetic order, or give one to a crystal that really has none."], "caution": "The crystal's structure or ground state is in some doubt; see the notes after the results.", "values": {"band_gap_eV": 1.88, "gap_type": "between opposite spins", "valence_top_at": "X", "conduction_bottom_at": "Γ", "least_direct_gap_eV": 2.63, "least_direct_gap_at": "Γ", "sizes_of_the_largest_moments_within_atomic_spheres_μB": {"Fe": 4.05, "Co": 2.46, "O": 0.3}}, "measured": ["Measured on ZnFe4CoO8 (alloy, Fd-3m): band gap 1.31 eV (diffuse reflectance)."], "structure": {"cell": {"a": 8.453}, "sites": [["Zn", "4a", 0, 0, 0], ["Co", "4c", 0.25, 0.25, 0.25], ["Fe", "16e", 0.6248, 0.6248, 0.6248], ["O", "16e", 0.3848, 0.3848, 0.3848], ["O", "16e", 0.8652, 0.8652, 0.8652]], "relaxed_in": "r²SCAN+U (U = 2.3 eV on Co and 2.5 eV on Fe)", "starting_structure": "a calculated one from the Materials Project"}, "ground_state": {"method": "r²SCAN+U", "program": "dft", "energy_above_hull_meV_per_atom": 6, "band_gap_eV": 1.14, "magnetic_order": "ferrimagnetic"}, "notes_on_the_results": {"notes": ["The valence top is in the majority spin, and the conduction bottom in the other.", "The remaining notes are on the crystal's structure and ground state.", "Learned potentials relaxed some other structures of this formula and put them higher, and DFT didn't calculate them, so one may still be lower."]}, "run_times": {"this_property": ["HSE06 single point with band energies (14 atoms, 4×4×4 k-mesh, bands at 1 k-point, spin-polarised): 98 s on 16 vCPUs (Intel Xeon)."]}}